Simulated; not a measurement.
{"formula": "InCrCl6", "space_group": "C2", "property": "effective masses", "method": {"name": "r²SCAN+U+rVV10 without spin–orbit coupling or phonons, as the bare bands' conductivity masses, averaged over each edge's carriers at 300 K", "program": "The DFT code and BoltzTraP2 26.3.1"}, "notes": ["The layers lie in the ab plane.", "A carrier's mass is the harmonic mean over directions.", "The distance to the next band is the least at one k-point, among the states within 0.1 eV of the edge.", "The masses are averaged over magnetic domains.", "Spin–orbit coupling on its heavy atoms can change the masses markedly.", "The moments are held in their order, which a real crystal may have lost at 300 K. Another order, even of nearly the same energy, can halve or double a heavy mass.", "Values are capped at 50 mₑ. A heavier mass is only rough, and the interpolation's noise can make it far too light.", "These masses can depend strongly on the U, and with the same U two codes differed by a quarter in one of our tests. Real carriers in such a crystal may hop as small polarons, which are left out.", "The remaining notes are on the crystal's structure and ground state.", "In our tests on five chlorides and bromides, the gap in r²SCAN with a U was up to 1.5 eV too narrow.", "r²SCAN+U+rVV10 can choose the wrong magnetic order, or give one to a crystal that really has none."], "caution": "Some of these results are doubtful; see the notes after them.", "values": {"electron_mass_mₑ": 18, "electron_masses_by_direction_mₑ": {"at 11° from the normal to the ab plane": 13, "along b": 14, "at 11° from a": "over 50"}, "electron_mass_within_layers_mₑ": 23, "electron_density_of_states_mass_mₑ": 15, "effective_density_of_conduction_states_at_300_K_per_cm3": 1.4e+21, "distance_to_the_next_conduction_band_of_its_spin_eV": 0.02, "hole_mass_mₑ": 13, "hole_masses_by_direction_mₑ": {"at 6° from the normal to the ab plane": 10, "along b": 11, "at 6° from a": 20}, "hole_mass_within_layers_mₑ": 14, "hole_density_of_states_mass_mₑ": 10, "effective_density_of_valence_states_at_300_K_per_cm3": 8.4e+20, "distance_to_the_next_valence_band_of_its_spin_eV": 0.03}, "structure": {"cell": {"a": 6.217, "b": 10.75, "c": 6.172, "beta": 109.23}, "sites": [["In", "2a", 0, 0, 0], ["Cr", "2a", 0, 0.6671, 0], ["Cl", "4c", 0.2234, 0.8236, 0.2393], ["Cl", "4c", 0.2325, 0.663, 0.7657], ["Cl", "4c", 0.2379, 0.5148, 0.2372]], "relaxed_in": "r²SCAN+U+rVV10 (U = 1 eV on Cr)", "starting_structure": "a calculated one from the Open Quantum Materials Database"}, "ground_state": {"method": "r²SCAN+U+rVV10", "program": "dft", "energy_above_hull_meV_per_atom": 7, "magnetic_order": "antiferromagnetic"}, "notes_on_the_results": {"notes": ["Electrons: 12.8 mₑ at 11° from the normal to the ab plane, 13.9 along b and 83 at 11° from a, with a harmonic mean of 18.5. Within the layers the mass runs from 13.9 mₑ along b to 69 along a, with a harmonic mean of 23.1, or 21.7 with the heavier counted as 50. Their density-of-states mass, with all bands and valleys, is 14.8 mₑ. At the edge's own wavevector, the next band of its spin lies 0.05 eV higher. Among the states within 0.1 eV of the edge, that vertical distance falls to about 0.02 eV.", "The magnetic cell is twice as large as the crystal's primitive cell. That folds the bands, so the next band can be the same one, brought from another wavevector."], "on_the_method": {"known_error": "We have no test on magnets or on bands as narrow as its electrons' and holes', whose masses depend strongly on the functional and the U, and whose real carriers often hop as small polarons."}}, "run_times": {"this_property": ["r²SCAN+U+rVV10 single point with band energies, 5 runs (16 atoms, 108 k-points, spin-polarised): from 30 s (bands at 1 k-point) to 2.0 min (bands at 320 k-points) on 16 vCPUs (AMD EPYC), summing to 6.8 min.", "BoltzTraP2, band interpolation and Boltzmann transport (16 atoms, 20 bands, 336 irreducible k-points): 5 s on 4 vCPUs (AMD EPYC).", "Together these used 1.8 vCPU-hours."]}}